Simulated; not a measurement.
{"formula": "Ag2Ge3Br8", "space_group": "C2/m", "property": "spin–orbit splittings at the band edges", "method": {"name": "r²SCAN with spin–orbit coupling", "program": "dft", "known_error": "In our tests on 11 semiconductors with no atom heavier than tellurium, r²SCAN's split-off energies were typically 5% under the measured ones (in Carrier and Wei, arXiv:cond-mat/0403409), while its gaps are usually too narrow, and its spin splittings have had only one test against measurement (Sakano et al., arXiv:1205.3005)."}, "notes": ["The bands, and so the gap, were made self-consistent with spin–orbit coupling, with no atom moved.", "The crystal has an inversion, which with time reversal keeps every level twofold, so no band's spins are split.", "Coordinates of k are in the reciprocal axes of the conventional cell.", "The remaining notes are on the crystal's structure and ground state.", "r²SCAN+rVV10 puts Cu's and Ag's filled d levels too high, so such a compound's gap is typically 1 to 2 eV too narrow, and can close."], "caution": "The crystal's structure or ground state is in some doubt; see the notes after the results.", "structure": {"cell": {"a": 13.901, "b": 7.996, "c": 6.914, "beta": 110.13}, "sites": [["Ag", "4i", 0.2448, 0, 0.4925], ["Ge", "2a", 0, 0, 0], ["Ge", "4h", 0, 0.2616, 0.5], ["Br", "4i", 0.1297, 0, 0.7689], ["Br", "4i", 0.3801, 0, 0.2593], ["Br", "8j", 0.1215, 0.2534, 0.2475]], "relaxed_in": "r²SCAN+rVV10", "starting_structure": "a calculated one from the Alexandria database"}, "values": {"r²SCAN_gap_without_the_coupling_eV": 2.18, "r²SCAN_gap_with_the_coupling_eV": 2.16, "valence_top_at": "near k = (1, 0.29, 0)", "conduction_bottom_at": "near k = (0.01, 0.01, 0.21)", "valence_spin_splitting_meV": 0, "valence_spin_splitting_coefficient_α_eV_Å": 0, "conduction_spin_splitting_meV": 0, "conduction_spin_splitting_coefficient_α_eV_Å": 0}, "ground_state": {"method": "r²SCAN+rVV10", "program": "dft", "energy_above_hull_meV_per_atom": 20, "magnetic_order": "none"}, "notes_on_the_results": {"notes": ["Without the coupling, neither edge is a threefold level that lies clear of the other bands, so no split-off energy is given.", "The remaining notes are on the crystal's structure and ground state.", "The crystal's relaxation moved far from the starting structure."]}, "run_times": {"this_property": ["r²SCAN single point, 2 runs (13 atoms): 10 s (30 k-points) and 27 s (120 k-points) on 4 vCPUs (Intel Xeon).", "r²SCAN single point with band energies (13 atoms, 30 k-points, bands at 82 k-points): 10 s on 16 vCPUs (Intel Xeon).", "r²SCAN single point with band energies (13 atoms, 30 k-points, bands at 35 k-points): 13 s on 4 vCPUs (Intel Xeon).", "r²SCAN+SOC single point with band energies (13 atoms, 30 k-points, with a search for the band edges over many further k-points): 25 s on 16 vCPUs (Intel Xeon).", "Together these used 13 vCPU-minutes."]}}